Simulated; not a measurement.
{"formula": "Pd8AgBi2", "space_group": "C2/m", "property": "plasma frequency and Fermi velocity", "method": {"name": "r²SCAN", "program": "The DFT code and BoltzTraP2 26.3.1", "known_error": "In our tests on 28 metals, its plasma frequencies missed the measured ones by 13% in the median and were mostly too high, most of all in the magnets Fe and FeSn, at 1.7 and 2.6 times the measured."}, "notes": ["The sums over the Fermi surface are at 300 K, without spin–orbit coupling. The plasma frequency is Drude's, unscreened. All electrons are taken to have one mean free path λ, which isn't calculated. Correlations that make electrons heavier are left out."], "caution": "Some of these results are doubtful; see the notes after them.", "structure": {"cell": {"a": 14.713, "b": 4.139, "c": 6.562, "beta": 109.99}, "sites": [["Pd", "4i", 0.0857, 0, 0.4529], ["Pd", "4i", 0.172, 0, 0.9138], ["Pd", "4i", 0.3596, 0, 0.808], ["Pd", "4i", 0.4637, 0, 0.2684], ["Ag", "2a", 0, 0, 0], ["Bi", "4i", 0.2892, 0, 0.3336]], "relaxed_in": "r²SCAN", "starting_structure": "a calculated one from the Alexandria database"}, "values": {"plasma_frequency_eV": 3.38, "rms_fermi_velocity_1e5_m_per_s": 4.35, "resistivity_times_mean_free_path_1e-16_ohm_m2": 20.2, "lowest_plasma_frequency_eV": 3.0, "highest_plasma_frequency_eV": 3.66, "resistivity_times_mean_free_path_along_best_axis_1e-16_ohm_m2": 18.0, "resistivity_times_mean_free_path_along_worst_axis_1e-16_ohm_m2": 25.1}, "ground_state": {"method": "r²SCAN", "program": "dft", "energy_above_hull_meV_per_atom": 38, "magnetic_order": "none"}, "notes_on_the_results": {"notes": ["The plasma frequency is 3.66 eV at 7° from the normal to the bc plane, 3.45 along b and 3.00 at 7° from c, with a root mean square of 3.38. On their own k-mesh, these sums have 0.40 states per eV and atom at the Fermi level.", "The resistivity times λ is 18.0 × 10⁻¹⁶ Ω m² at 2° from the normal to the bc plane, 18.9 along b and 25.1 at 2° from c, with a harmonic mean of 20.2.", "A check of the slopes at some points suggests that the interpolation makes the plasma frequency about 6% too low."]}, "run_times": {"this_property": ["r²SCAN single point with band energies, 18 runs (11 atoms, 240 k-points): from 21 s (bands at 870 k-points) to 63 s (bands at 827 k-points) on 16 vCPUs, summing to 11 min.", "BoltzTraP2, band interpolation and Boltzmann transport, 4 runs (11 atoms, 7 bands): from 5 s (121 irreducible k-points) to 37 s (2,481 irreducible k-points) on 4 vCPUs (AMD EPYC), summing to 56 s.", "BoltzTraP2, band interpolation and Boltzmann transport (11 atoms, 7 bands, 6,959 irreducible k-points): 1.9 min on 32 vCPUs (AMD EPYC).", "Together these used 4.1 vCPU-hours."]}}